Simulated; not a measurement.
{"material": "Ta on GaP(110)", "family": "semiconductors under one contact", "design": {"semiconductor": "GaP", "face": "(110)", "contact": "Ta"}, "name": "Ta on GaP(110)", "semiconductor": "GaP", "semiconductor_face": "(110)", "contact": "Ta", "contact_structure": "bcc", "contact_space_group": "Im-3m", "spin": "none, so any magnetic order is left out", "terminating_element": null, "segregated_element": null, "method": "Periodic cells of alternating semiconductor and contact, each with two interfaces and its own orientation of the contact, which takes the strain. The learned potential PET-MAD chose each cell's endings and arrangement. Our DFT code then relaxed all but the semiconductor's middle in r²SCAN (PAW, 480 eV). A barrier joins r²SCAN's Fermi level to the bulk's HSE06 band edges through the electrostatic potential in that middle, with spin–orbit coupling in the valence edge. It and the interface energy are means of the cell's two interfaces. The interface energy is against the bulk semiconductor and the strained contact, whose strain energy is the learned potential's, at the chemical potentials given, which are in the middle of any range that is left free, and against the pure element for any added atoms. That with no reservoir has each cell at the potentials that favour it least, of those that the two crystals allow. A relaxation has settled once its forces are under 0.12 eV/Å and the next step promises under 0.03 eV, or once they are under 0.35 eV/Å and two steps have gained under 0.03 eV.", "check_against_measurements": {"summary": "The calculated electron barriers were compared with 84 published values, for cleanly laid metals and a few silicides on 16 semiconductors, and their difference between two semiconductors under one contact was 0.42 eV off (root mean square), or 0.38 eV without two partly finished cases. Diamond, SiC, GaN and ZnO were then set aside, as their barriers had been 0.6 to 1.2 eV off in separate checks of changing the contact, and on the other eleven it was 0.30 eV off, against 0.58 eV for predicting none, with barriers that were 0.16 eV too low on average, and nearly 0.4 eV on ZnS, ZnTe and CdTe. The difference between two contacts on one III–V crystal was worse than predicting none, and so was that between two nitrides or other such compounds on Si or Ge. On Ge, counting a later comparison, six of the seven contacts that were calculated under 0.35 eV measure 0.49 to 0.60. The ordered alloys, InAs, GaSb, AlSb, AlP, BP, BAs, BeTe, CdSe, the polar faces of CdS, compound contacts on any of these but Si and Ge, hole barriers, interface energies and the effect of changing the face are unchecked.", "properties": {"electron barrier": {"bar": "missed, with an error in a change of 0.42 eV, against a bar of 0.40 and 1.50 for predicting no change, once two partly finished cases are counted", "least_change_taken_as_resolved": "0.45 eV"}}, "failed": {"a barrier's change between two contacts on one III–V crystal": "an error in a change of 0.22 eV, against a bar of 0.40 and 0.17 for predicting no change", "a barrier's change between two nitrides or other such compounds on Si or Ge": "an error in a change of 0.36 eV, against a bar of 0.40 and 0.26 for predicting no change"}}, "notes": ["every interface is clean and at 0 K; the search lets the outer 3 to 4 Å of each crystal mix, which for a reactive metal can take up most or all of the contact, as that may be only 11 Å thick", "the search is short and can miss the lowest arrangement, and the barriers have no image lowering or band bending", "the k-mesh is shifted to leave out the zone's centre, so states at a band's very edge aren't sampled; a negative barrier means that the Fermi level lies in the band, and its size is rough", "VASP supplied the band edges' small steps from the k-mesh to the true extrema, and the spin–orbit shift"], "caution": "Some of these results are doubtful; see the notes after them.", "electron_barrier_eV": 1.45, "hole_barrier_eV": 0.78, "hse06_band_gap_eV": 2.23, "interface_energy_J_per_m2": -0.18, "interface_energy_with_no_reservoir_J_per_m2": 0.28, "values_are": "means over the cells", "cells_without_a_result": 0, "barrier_standard_error_eV": 0.14, "barrier_standard_error_is": "from the 0.14 eV by which such a contact's cells usually scatter", "chemical_potentials_against_the_elements_eV": {"Ga": -0.53, "P": -0.53, "Ta": 0.0}, "cells": [{"contact_face": "(100)", "contact_strains_percent": [1.0, -4.8], "area_angstrom2": 63.0, "formula": "Ga33P40Ta49", "electron_barrier_eV": 1.45, "hole_barrier_eV": 0.78, "interface_energy_J_per_m2": -0.18, "rough_electron_barriers_at_the_semiconductors_upper_and_lower_faces_from_the_field_in_its_middle_eV": [1.54, 1.36], "k_mesh": [4, 4, 1], "largest_force_eV_per_angstrom": 0.037, "relaxation_settled": true, "thickest_mixed_layer_angstrom": 1.9, "contact_atoms": 49, "contact_atoms_over_3.6_angstrom_from_the_semiconductors": 24, "structure_from_the_learned_potential": {"lattice_angstrom": [[3.854, 5.45, 0.0], [-7.707, 5.45, 0.0], [1.847, -0.67, 36.628]], "species": ["Ta", "Ta", "Ta", "Ta", "Ta", "Ta", "Ta", "Ta", "Ta", "Ta", "Ta", "Ta", "P", "P", "P", "P", "P", "P", "Ga", "Ga", "Ta", "Ga", "Ga", "Ga", "P", "Ga", "P", "P", "Ga", "P", "Ga", "P", "Ga", "P", "Ga", "P", "Ga", "P", "Ga", "P", "Ga", "P", "Ga", "P", "Ga", "P", "Ga", "P", "Ga", "P", "Ga", "P", "Ga", "P", "Ga", "P", "Ga", "P", "Ga", "P", "Ga", "P", "Ga", "P", "Ga", "P", "Ga", "P", "Ga", "P", "P", "Ga", "P", "P", "Ga", "Ga", "Ga", "Ga", "P", "Ga", "P", "P", "P", "P", "P", "P", "Ta", "Ta", "Ta", "Ta", "Ta", "Ta", "Ta", "Ta", "Ta", "Ta", "Ta", "Ta", "Ta", "Ta", "Ta", "Ta", "Ta", "Ta", "Ta", "Ta", "Ta", "Ta", "Ta", "Ta", "Ta", "Ta", "Ta", "Ta", "Ta", "Ta", "Ta", "Ta", "Ta", "Ta", "Ta", "Ta"], "cartesian_positions_angstrom": [[-3.605, 5.961, -14.05], [-1.668, 8.694, -14.039], [1.509, 2.338, -14.012], [-1.036, 4.134, -13.978], [3.439, 5.083, -13.986], [0.913, 6.869, -13.964], [-3.903, 8.226, -12.312], [-5.843, 5.516, -12.31], [-1.36, 6.427, -12.255], [-3.278, 3.686, -12.245], [1.22, 4.603, -12.185], [-0.697, 1.889, -12.085], [-3.621, 5.957, -11.312], [-6.098, 7.775, -11.288], [-1.681, 8.715, -11.312], [-1.064, 4.19, -11.252], [0.849, 6.88, -11.154], [-4.175, 10.443, -11.241], [-0.941, 6.219, -9.394], [0.216, 2.197, -9.152], [2.171, 5.69, -9.339], [-3.684, 6.196, -8.932], [-5.344, 7.774, -7.841], [-2.194, 2.442, -7.884], [0.188, 4.558, -8.114], [-2.009, 8.235, -7.843], [-3.953, 9.699, -7.831], [-3.83, 4.122, -7.753], [-3.83, 5.428, -5.75], [-1.94, 6.865, -5.823], [-7.724, 5.43, -5.788], [-5.774, 6.777, -5.752], [-0.0, 5.458, -5.828], [-1.919, 1.391, -5.762], [-1.927, 8.175, -3.854], [-3.854, 4.088, -3.854], [-5.781, 8.175, -3.854], [-3.854, 9.538, -3.854], [-1.927, 2.725, -3.854], [0.0, 4.088, -3.854], [-3.854, 5.45, -1.927], [-1.927, 6.812, -1.927], [-7.708, 5.45, -1.927], [-5.781, 6.812, -1.927], [0.0, 5.45, -1.927], [-1.927, 1.362, -1.927], [-1.927, 8.175, 0.0], [-3.854, 4.088, 0.0], [-5.781, 8.175, 0.0], [-3.854, 9.538, 0.0], [-1.927, 2.725, 0.0], [0.0, 4.088, 0.0], [-3.854, 5.45, 1.927], [-1.927, 6.812, 1.927], [-7.708, 5.45, 1.927], [-5.781, 6.812, 1.927], [0.0, 5.45, 1.927], [-1.927, 1.362, 1.927], [-1.927, 8.175, 3.854], [-3.854, 4.088, 3.854], [-5.781, 8.175, 3.854], [-3.854, 9.538, 3.854], [-1.927, 2.725, 3.854], [0.0, 4.088, 3.854], [-3.823, 5.468, 5.743], [-1.909, 6.849, 5.813], [-7.74, 5.491, 5.766], [-5.765, 6.809, 5.768], [-0.001, 5.358, 5.843], [-1.971, 1.365, 5.785], [-3.817, 4.161, 7.708], [-1.961, 8.449, 7.619], [0.045, 3.877, 7.82], [-3.937, 9.722, 7.783], [-5.589, 7.976, 7.834], [-2.01, 2.521, 7.873], [0.242, 5.879, 9.092], [-4.222, 6.039, 9.122], [-1.959, 6.859, 9.315], [3.051, 5.909, 9.501], [-4.032, 4.848, 11.411], [-2.053, 7.557, 11.396], [-4.669, 9.367, 11.434], [-6.57, 6.641, 11.446], [-1.453, 3.036, 11.461], [0.48, 5.737, 11.484], [2.742, 6.2, 12.387], [-2.414, 9.822, 12.405], [0.801, 3.45, 12.42], [-4.328, 7.11, 12.423], [0.172, 8.032, 12.436], [-1.78, 5.277, 12.468], [-4.659, 9.378, 14.177], [-4.028, 4.843, 14.186], [-6.588, 6.649, 14.197], [-1.441, 3.016, 14.198], [0.484, 5.742, 14.207], [-2.084, 7.562, 14.214], [2.731, 6.194, 15.849], [-2.412, 9.831, 15.847], [0.161, 8.016, 15.85], [0.806, 3.472, 15.846], [-4.336, 7.108, 15.842], [-1.767, 5.291, 15.844], [0.488, 5.744, 17.554], [-4.655, 9.379, 17.559], [-2.087, 7.565, 17.551], [-1.441, 3.02, 17.556], [-6.581, 6.654, 17.556], [-4.014, 4.84, 17.555], [-1.76, 5.295, 19.261], [0.809, 3.477, 19.268], [-4.334, 7.114, 19.265], [0.166, 8.018, 19.262], [2.736, 6.2, 19.268], [-2.408, 9.838, 19.268], [-4.017, 4.85, 20.966], [-1.426, 3.015, 20.974], [-6.586, 6.658, 20.976], [-2.088, 7.572, 20.969], [0.499, 5.742, 20.976], [-4.653, 9.391, 20.993]]}, "structure_relaxed_in_r2scan": {"lattice_angstrom": [[3.854, 5.45, 0.0], [-7.707, 5.45, 0.0], [1.716, -0.732, 36.665]], "species": ["Ta", "Ta", "Ta", "Ta", "Ta", "Ta", "Ta", "Ta", "Ta", "Ta", "Ta", "Ta", "P", "P", "P", "P", "P", "P", "Ga", "Ga", "Ta", "Ga", "Ga", "Ga", "P", "Ga", "P", "P", "Ga", "P", "Ga", "P", "Ga", "P", "Ga", "P", "Ga", "P", "Ga", "P", "Ga", "P", "Ga", "P", "Ga", "P", "Ga", "P", "Ga", "P", "Ga", "P", "Ga", "P", "Ga", "P", "Ga", "P", "Ga", "P", "Ga", "P", "Ga", "P", "Ga", "P", "Ga", "P", "Ga", "P", "P", "Ga", "P", "P", "Ga", "Ga", "Ga", "Ga", "P", "Ga", "P", "P", "P", "P", "P", "P", "Ta", "Ta", "Ta", "Ta", "Ta", "Ta", "Ta", "Ta", "Ta", "Ta", "Ta", "Ta", "Ta", "Ta", "Ta", "Ta", "Ta", "Ta", "Ta", "Ta", "Ta", "Ta", "Ta", "Ta", "Ta", "Ta", "Ta", "Ta", "Ta", "Ta", "Ta", "Ta", "Ta", "Ta", "Ta", "Ta"], "cartesian_positions_angstrom": [[-3.484, 6.034, -14.05], [-1.553, 8.768, -14.043], [1.645, 2.403, -14.015], [-0.914, 4.213, -14.001], [3.574, 5.144, -13.993], [1.03, 6.943, -13.972], [-3.805, 8.3, -12.298], [-5.716, 5.602, -12.319], [-1.243, 6.498, -12.268], [-3.162, 3.753, -12.263], [1.338, 4.679, -12.21], [-0.596, 1.965, -12.101], [-3.48, 6.024, -11.287], [-6.002, 7.85, -11.237], [-1.567, 8.78, -11.294], [-0.946, 4.265, -11.268], [0.958, 6.937, -11.155], [-4.037, 10.546, -11.254], [-0.953, 6.204, -9.428], [0.212, 2.294, -9.146], [2.276, 5.736, -9.378], [-3.694, 6.165, -8.932], [-5.337, 7.69, -7.857], [-2.251, 2.372, -7.888], [0.292, 4.662, -8.13], [-2.039, 8.248, -7.835], [-4.0, 9.657, -7.84], [-3.831, 4.101, -7.759], [-3.84, 5.417, -5.751], [-1.952, 6.865, -5.821], [-7.742, 5.418, -5.799], [-5.788, 6.753, -5.744], [-0.002, 5.483, -5.821], [-1.917, 1.396, -5.744], [-1.927, 8.175, -3.854], [-3.854, 4.088, -3.854], [-5.781, 8.175, -3.854], [-3.854, 9.538, -3.854], [-1.927, 2.725, -3.854], [0.0, 4.088, -3.854], [-3.854, 5.45, -1.927], [-1.927, 6.812, -1.927], [-7.708, 5.45, -1.927], [-5.781, 6.812, -1.927], [0.0, 5.45, -1.927], [-1.927, 1.362, -1.927], [-1.927, 8.175, 0.0], [-3.854, 4.088, 0.0], [-5.781, 8.175, 0.0], [-3.854, 9.538, 0.0], [-1.927, 2.725, 0.0], [0.0, 4.088, 0.0], [-3.854, 5.45, 1.927], [-1.927, 6.812, 1.927], [-7.708, 5.45, 1.927], [-5.781, 6.812, 1.927], [0.0, 5.45, 1.927], [-1.927, 1.362, 1.927], [-1.927, 8.175, 3.854], [-3.854, 4.088, 3.854], [-5.781, 8.175, 3.854], [-3.854, 9.538, 3.854], [-1.927, 2.725, 3.854], [0.0, 4.088, 3.854], [-3.835, 5.486, 5.722], [-1.902, 6.836, 5.796], [-7.737, 5.5, 5.768], [-5.773, 6.83, 5.775], [0.01, 5.354, 5.85], [-1.968, 1.377, 5.792], [-3.842, 4.192, 7.671], [-1.948, 8.413, 7.602], [0.041, 3.912, 7.885], [-3.906, 9.696, 7.772], [-5.607, 7.997, 7.858], [-2.075, 2.58, 7.885], [0.317, 6.0, 9.09], [-4.234, 6.036, 9.118], [-1.975, 6.846, 9.311], [3.253, 5.723, 9.631], [-4.038, 4.9, 11.383], [-2.056, 7.565, 11.396], [-4.657, 9.373, 11.468], [-6.57, 6.652, 11.464], [-1.455, 3.05, 11.472], [0.484, 5.767, 11.47], [2.728, 6.222, 12.436], [-2.402, 9.838, 12.47], [0.793, 3.477, 12.459], [-4.322, 7.126, 12.492], [0.159, 8.05, 12.459], [-1.774, 5.314, 12.482], [-4.642, 9.389, 14.222], [-4.018, 4.866, 14.226], [-6.592, 6.672, 14.226], [-1.448, 3.041, 14.224], [0.47, 5.776, 14.236], [-2.078, 7.575, 14.255], [2.726, 6.215, 15.884], [-2.409, 9.848, 15.89], [0.158, 8.043, 15.894], [0.801, 3.493, 15.874], [-4.342, 7.129, 15.897], [-1.767, 5.309, 15.904], [0.489, 5.752, 17.576], [-4.662, 9.398, 17.578], [-2.103, 7.585, 17.591], [-1.446, 3.04, 17.572], [-6.596, 6.673, 17.578], [-4.017, 4.856, 17.589], [-1.76, 5.308, 19.308], [0.799, 3.487, 19.308], [-4.347, 7.127, 19.303], [0.159, 8.029, 19.309], [2.733, 6.218, 19.325], [-2.412, 9.854, 19.312], [-4.022, 4.853, 20.982], [-1.433, 3.028, 21.008], [-6.59, 6.67, 21.009], [-2.092, 7.586, 20.99], [0.489, 5.759, 20.998], [-4.652, 9.397, 21.02]]}}], "notes_on_the_results": {"notes": ["in cell 1 the two interfaces together are rich in the semiconductor's anions, as the search could choose among a face's endings and add atoms; a real contact with fewer to draw on could have another barrier", "in its cell the two crystals have mixed, so the interface isn't abrupt: the barrier there is that of the mixed layer found, and not of the contact's own crystal and face, and the interface energy includes the heat of that reaction, as far as this thin cell and short search let it go", "the search could add or remove atoms at the chemical potentials given, as if from a reservoir, and the interface energy includes what that gained; had the two crystals been their only source, with pure elements left over, the same cells would give 0.28 J/m², or less if those elements reacted in turn"]}, "run_times": ["structure search with the learned potential PET-MAD, 4 runs (81 to 181 atoms): 346 to 609 s each on 16 vCPUs (Intel Xeon).", "r²SCAN relaxation in our DFT code (122 atoms): 717 s on 16 vCPUs (Intel Xeon).", "r²SCAN single point in our DFT code (122 atoms): 1,235 s on 16 vCPUs (Intel Xeon)."]}